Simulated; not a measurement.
{"formula": "Ba3P6O6N8", "space_group": "P-3", "property": "large polarons", "method": {"name": "r²SCAN, by Fröhlich's model and Feynman's solution of it, from the band masses, the Born charges and the vibrations at Γ", "program": "dft", "known_error": "In our tests on six simple semiconductors and halides, the electrons' coupling lay within 20% of the value that follows from measurements in five (listed by Devreese, arXiv:cond-mat/0004497) and was half of it in CuCl (whose measured phonon we took from memory), and holes, edges of d or f bands and compounds of Pb, Bi or Po weren't tested."}, "notes": ["Masses are in electron masses, at the polar phonons' energy from each band edge, and α is the Fröhlich coupling. The model leaves out short-range forces, which can trap a carrier whatever its α.", "Here k is in the reciprocal vectors of the cell that is given.", "The remaining notes are on the crystal's structure and ground state.", "The gap in r²SCAN is typically 20 to 30% too narrow, by our tests."], "structure": {"cell": {"a": 7.419, "c": 6.335}, "sites": [["Ba", "1a", 0, 0, 0], ["Ba", "2d", "1/3", "2/3", 0.1145], ["P", "6g", 0.1764, 0.4001, 0.6027], ["O", "6g", 0.0773, 0.368, 0.8211], ["N", "2d", "1/3", "2/3", 0.5724], ["N", "6g", 0.023, 0.3283, 0.4019]], "relaxed_in": "r²SCAN", "starting_structure": "a measured one from the Crystallography Open Database"}, "values": {"electron_frohlich_coupling": 3.54, "electron_polaron_binding_meV": 195, "electron_polaron_mass_m_e": 2.7, "hole_frohlich_coupling": 4.93, "hole_polaron_binding_meV": 265, "hole_polaron_mass_m_e": null, "mean_longitudinal_polar_phonon_meV": 53}, "ground_state": {"method": "r²SCAN", "program": "dft", "energy_above_hull_meV_per_atom": 0, "magnetic_order": "none"}, "notes_on_the_results": {"notes": ["ε∞ is 3.57 and ε₀ is 10.6, and 1/ε∞ − 1/ε₀, as a mean over directions, is 0.186. The longitudinal polar modes that screen most lie between 15 and 155 meV. One mean stands for them only roughly.", "Electrons, at a point near k = (0.67, −0.33, 0.4): the conductivity mass is 1.2, and α uses ⟨√m⟩² = 1.1. Summed over the polar modes, α is 3.54, and with a mean phonon of 52 meV the length √(ħ/2mω) is 8.0 Å. The polaron is bound by 195 meV, and its mass is 2.7. Another valley at M, 0.05 eV further from the gap, is left out.", "Holes, at Γ: the conductivity mass is 1.4, and α uses ⟨√m⟩² = 2.0. Summed over the polar modes, α is 4.93, and with a mean phonon of 50 meV the length √(ħ/2mω) is 6.1 Å. The polaron is bound by 265 meV, and its mass is 15. With the band's anisotropy, the coupling adds to the polaron's mass, to first order, as α = 7.08 would in a round band. By direction and band, the masses run from about 0.88 to 210 or more, so one mass stands for them only roughly. The polaron's mass counts as no value, since at so strong a coupling it rises steeply with any error in α, and the carrier may trap itself. Many carriers would lie further from the edge than the band was followed, so the conductivity mass and the polaron's mass are rough.", "Each band within 0.12 eV of an edge is calculated out to 0.4 Å⁻¹ from it, and interpolated smoothly between the calculated directions. The conductivity mass is from the carriers' mean squared speed in those bands, by Boltzmann's weights. Their kT is set to two fifths of the phonons' energy, so that a parabolic band's current would be carried at that energy.", "For the coupling and the range of masses, a band is taken as a parabola in each direction, which understates α and the polaron's mass where it flattens further out. Where it doesn't reach the phonons' energy, the parabola is fitted where it comes nearest to that, and is rough. In the coupling, a split-off band counts by its Boltzmann factor at 300 K, or is left out if it's over 0.04 eV away and flat in some direction. A polaron's mass is the conductivity mass times the factor that Feynman's whole solution gives for the ellipsoid that best fits its band."]}, "run_times": {"this_property": ["r²SCAN DFPT Γ-point phonons, permittivity and Born charges with their ground state (23 atoms, 36 k-points, 4×4×4 k-mesh for the field's response in a reduced basis): 8.6 min on 16 vCPUs (AMD EPYC).", "r²SCAN single point with band energies, 2 runs (23 atoms, 36 k-points): 8 s (bands at 77 k-points) and 11 s (bands at 134 k-points) on 16 vCPUs (AMD EPYC).", "r²SCAN single point with band energies, 4 runs (23 atoms, 36 k-points): from 6 s (bands at 1 k-point) to 8 s (bands at 10 k-points) on 4 vCPUs (AMD EPYC), summing to 28 s.", "Together these used 2.4 vCPU-hours."]}}